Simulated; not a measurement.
{"formula": "Zr2AgZn16", "space_group": "R3m", "property": "plasma frequency and Fermi velocity", "method": {"name": "r²SCAN", "program": "The DFT code and BoltzTraP2 26.3.1", "known_error": "In our tests on 28 metals, its plasma frequencies missed the measured ones by 13% in the median and were mostly too high, most of all in the magnets Fe and FeSn, at 1.7 and 2.6 times the measured."}, "notes": ["BoltzTraP2 interpolated the bands from 1794 irreducible k-points. The sums over the Fermi surface are at 300 K, without spin–orbit coupling. The plasma frequency is Drude's, unscreened. All electrons are taken to have one mean free path λ, which isn't calculated. Correlations that make electrons heavier are left out."], "structure": {"cell": {"a": 8.739, "c": 12.788}, "sites": [["Zr", "3a", 0, 0, 0], ["Zr", "3a", 0, 0, 0.3233], ["Ag", "3a", 0, 0, 0.5647], ["Zn", "3a", 0, 0, 0.7713], ["Zn", "9b", 0.161, 0.839, 0.1475], ["Zn", "9b", 0.1678, 0.8322, 0.4962], ["Zn", "9b", 0.1729, 0.8271, 0.8449], ["Zn", "18c", 0.0316, 0.3646, 0.3294]], "relaxed_in": "r²SCAN", "starting_structure": "a calculated one from the Alexandria database"}, "values": {"plasma_frequency_eV": 3.85, "rms_fermi_velocity_1e5_m_per_s": 6.1, "resistivity_times_mean_free_path_1e-16_ohm_m2": 21.1, "lowest_plasma_frequency_eV": 3.84, "highest_plasma_frequency_eV": 3.87, "resistivity_times_mean_free_path_along_best_axis_1e-16_ohm_m2": 20.7, "resistivity_times_mean_free_path_along_worst_axis_1e-16_ohm_m2": 22.0}, "ground_state": {"method": "r²SCAN", "program": "dft", "energy_above_hull_meV_per_atom": 4, "magnetic_order": "none"}, "notes_on_the_results": {"notes": ["The plasma frequency is 3.84 eV in the ab plane and 3.87 along c, with a root mean square of 3.85. On their own k-mesh, these sums have 0.23 states per eV and atom at the Fermi level.", "The resistivity times λ is 20.7 × 10⁻¹⁶ Ω m² in the ab plane and 22.0 along c, with a harmonic mean of 21.1."]}, "run_times": {"this_property": ["r²SCAN single point with band energies, 9 runs (19 atoms, 175 k-points): from 9 s (bands at 44 k-points) to 5.5 min (bands at 1,794 k-points) on 16 vCPUs, summing to 14 min.", "BoltzTraP2, band interpolation and Boltzmann transport, 5 runs (19 atoms, 5 bands): from 4 s (44 irreducible k-points) to 28 s (1,794 irreducible k-points) on 4 vCPUs (AMD EPYC), summing to 51 s.", "Together these used 3.7 vCPU-hours."]}}